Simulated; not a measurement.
{"formula": "MgSiAsP", "space_group": "Cc", "property": "band gap under pressure", "method": {"name": "r²SCAN, from cells of slightly less and more volume with the shape and atoms relaxed, at 0 K", "program": "dft", "known_error": "In our tests of r²SCAN on nine mostly stiff crystals without moments, the gap's dE/d ln V was on average 1.0 eV from the measured one and its dE/dP 7 meV per GPa, though a soft crystal's error per GPa can be many times that."}, "notes": ["The remaining notes are on the crystal's structure and ground state.", "The gap in r²SCAN is typically 20 to 30% too narrow, by our tests."], "values": {"gap_slope_with_pressure_meV_per_GPa": -41.7, "gap_slope_with_log_volume_eV": 2.98, "least_direct_gap_slope_with_log_volume_eV": 2.98, "hydrostatic_bulk_modulus_GPa": 71.4}, "structure": {"cell": {"a": 8.232, "b": 8.231, "c": 6.595, "beta": 127.79}, "sites": [["Mg", "4a", 0, 0.1316, 0], ["Si", "4a", 0.0119, 0.3803, 0.4997], ["As", "4a", 0.152, 0.1431, 0.7497], ["P", "4a", 0.1127, 0.3967, 0.2502]], "relaxed_in": "r²SCAN", "starting_structure": "a calculated one from the Open Quantum Materials Database"}, "ground_state": {"method": "r²SCAN", "program": "dft", "energy_above_hull_meV_per_atom": 2, "band_gap_eV": 1.53, "magnetic_order": "none"}, "notes_on_the_results": {"notes": ["With 2% less and more volume (steps of 0.02 in ln V), and the shape and atoms relaxed, the pressure changes by +1.48 and −1.37 GPa, which is a bulk modulus of 71.4 GPa. Each 1% of volume changes a by 0.24%, b by 0.25% and c by 0.40%, and the angles too.", "The r²SCAN gap changes by −61 meV when squeezed and by +58 meV when stretched, so dE/d ln V is 2.98 eV and dE/dP is −41.7 meV per GPa.", "The gap stays direct, so the least direct gap has nearly the same slope."]}, "run_times": {"this_property": ["r²SCAN relaxation in a fixed cell, 9 runs (8 atoms, 245 k-points): from 9 s to 26 s (both of those: 2 steps) on 16 vCPUs, summing to 2.5 min.", "r²SCAN single point with band energies, 3 runs (8 atoms, 60 k-points, bands at 73 k-points): 23 to 24 s each on 4 vCPUs (Intel Xeon), summing to 70 s.", "Together these used 45 vCPU-minutes."]}}